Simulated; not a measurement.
{"formula": "MoB", "space_group": "I4_1/amd", "property": "vacancy", "of": {"defect": "Mo vacancy", "charge": 0}, "method": {"name": "r²SCAN supercell, relaxed in a fixed cell", "program": "dft", "known_error": "In 25 pure metals the vacancy's energy was 0.3 eV from the measured one on average and up to 1.1 eV off; no alloy or metallic compound was checked, and of magnetic compounds only two oxides, whose O vacancies were 0.3 and 0.9 eV too high."}, "notes": ["It is in a supercell of 72 atoms that repeats every 9.3 Å.", "In the compound the chemical potential of Mo is at most its element's, and wherever it is lower, the vacancy costs less by as much."], "structure": {"origin_choice": 2, "cell": {"a": 3.115, "c": 16.962}, "sites": [["Mo", "8e", 0, 0.25, 0.0718], ["B", "8e", 0, 0.25, 0.2196]], "relaxed_in": "r²SCAN", "starting_structure": "a measured one from the Crystallography Open Database"}, "values": {"formation_energy_with_its_atom_put_in_its_element_eV": 2.34, "the_same_with_no_atom_moved_eV": 2.64, "element_as": "bcc Mo (space group Im-3m)", "change_of_net_moment_muB": 0.0}, "ground_state": {"method": "r²SCAN", "program": "dft", "energy_above_hull_meV_per_atom": 0, "magnetic_order": "none"}, "notes_on_the_results": {"notes": ["Relaxing moves the nearest atoms: 7 B by up to 0.13 Å inwards.", "A learned potential (PET-OMat) gave DFT its first guess, and found no other low minimum by pushing the atoms around this vacancy."]}, "run_times": {"this_property": ["The learned potential PET-OMat, relaxations of a supercell with a vacancy (71 atoms, 1 defect position): 25 s on 16 vCPUs (AMD EPYC).", "r²SCAN relaxation in a fixed cell, 2 runs (3×3×3 k-mesh): 89 s (72 atoms, 4 steps) and 3.5 min (71 atoms, 5 steps) on 16 vCPUs (AMD EPYC).", "r²SCAN single point, 5 runs: from 12 s (8 atoms, 1,800 k-points) to 6.3 min (71 atoms, 200 k-points) on 16 vCPUs, summing to 9.4 min.", "r²SCAN single point (8 atoms, 243 k-points): 2 s on 4 vCPUs (AMD EPYC).", "Together these used 4.0 vCPU-hours.", "Its runs, timed or not, include those on the perfect crystal, but not any shared ones behind its element's energy."]}}